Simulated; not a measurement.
{"formula": "Sr2BiGaO6", "space_group": "I4/m", "property": "relaxed structure and formation energy", "method": {"name": "r²SCAN", "program": "dft", "known_error": "On oxides and halides in our tests, it missed measured formation enthalpies by 0.07 eV per atom and volumes by 1% on average. Its competing phases and elements may have used any of our builds. Put on one zero, their energies agreed within 0.13 meV per atom in nine of ten, but about one magnetic run in fifty ended in another state."}, "notes": ["A learned potential took the relaxation's first steps, and DFT finished it. No distortion of lower symmetry was looked for, except any that an order of spins or orbitals brings, so the crystal may be unstable against one.", "The values with spin–orbit coupling rest on a further run, with no atom moved. All the others leave it out. In our tests on four compounds of Pb, formation energies lay 0.12 eV per atom below measured enthalpies on average without the coupling, and 0.03 below with it.", "The hull is built from a list of measured and predicted phases of these elements, in the same method. Most of those were relaxed by a learned potential and then loosely by DFT, which in a few left the potential's cell as it was.", "Without spin–orbit coupling, which lowers free atoms of Tl, Pb, Bi and Po, the cohesive energy is too high.", "A label such as O1 counts that element's sites, in the structure's order."], "structure": {"cell": {"a": 5.623, "c": 8.225}, "sites": [["Sr", "4d", 0, 0.5, 0.25], ["Bi", "2a", 0, 0, 0], ["Ga", "2b", 0, 0, 0.5], ["O", "4e", 0, 0, 0.2544], ["O", "8h", 0.2058, 0.3096, 0]], "relaxed_in": "r²SCAN", "before_relaxation": {"source": "a calculated one from the Alexandria database", "space_group": "I4/m", "cell": {"a": 5.697, "c": 8.398}, "sites": [["Sr", "4d", 0, 0.5, 0.25], ["Bi", "2a", 0, 0, 0], ["Ga", "2b", 0, 0, 0.5], ["O", "4e", 0, 0, 0.2541], ["O", "8h", 0.2016, 0.317, 0]]}}, "values": {"formation_energy_eV_per_atom": -2.184, "energy_above_hull_meV_per_atom": 22, "cohesive_energy_eV_per_atom": 4.76, "band_gap_eV": 1.0, "gap_is_direct": true, "least_direct_gap_eV": 1.0, "density_g_per_cm3": 7.02, "volume_Å3_per_atom": 13.0, "magnetic_order": "none", "formation_energy_with_spin_orbit_eV_per_atom": -2.137, "band_gap_with_spin_orbit_eV": 1.02, "least_direct_gap_with_spin_orbit_eV": 1.02, "dimensions_of_bonding": 3, "is_polar": false, "nearest_neighbours_Å": {"Ga–O": 1.97, "Bi–O": 2.09, "Sr–O": 2.59}, "neighbours": {"Sr": "12 O (4 at 2.59, 4 at 2.81 and 4 at 3.16 Å) [distorted SrO₁₂ cuboctahedron]", "Bi": "6 O at 2.09 Å [BiO₆ octahedron]", "Ga": "6 O (4 at 1.97 and 2 at 2.02 Å) [GaO₆ octahedron]", "O1": "1 Ga at 2.02 Å, 1 Bi at 2.09 Å (Ga–O–Bi 180°) and 4 Sr at 2.81 Å", "O2": "1 Ga at 1.97 Å, 1 Bi at 2.09 Å (Ga–O–Bi 157°) and 4 Sr (2 at 2.59 and 2 at 3.16 Å)"}, "shortest_distances_of_other_pairs_Å": {"Sr–Bi": 3.48, "Sr–Ga": 3.48, "Sr–Sr": 3.98, "Bi–Ga": 3.98}, "lowest_mixture_of_other_formulas": [{"formula": "Sr2Bi2O7", "space_group": "Imma", "share_of_atoms": 0.412, "formation_energy_eV_per_atom": -1.875, "structure_is_by_analogy": true}, {"formula": "Sr3Ga4O9", "space_group": "P-1", "share_of_atoms": 0.4, "formation_energy_eV_per_atom": -2.548, "structure_is_from": "the Materials Project"}, {"formula": "Sr4Bi2O9", "space_group": "P2_1/c", "share_of_atoms": 0.188, "formation_energy_eV_per_atom": -2.206, "structure_is_by_analogy": true}], "energy_above_that_mixture_meV_per_atom": 22}, "notes_on_the_results": {"notes": ["Through its 12 O, Sr shares faces with 6 Sr, 4 Bi and 4 Ga, and corners with 12 Sr. Through its 6 O, Bi shares faces with 8 Sr, and corners with 6 Ga. Through its 6 O, Ga shares faces with 8 Sr, and corners with 6 Bi.", "The formation energy is relative to fcc Sr (ferromagnetic in r²SCAN, unlike the real metal; the moments lower that metal by about 8 meV per Sr atom), rhombohedral Bi, α-Ga and O₂ molecules.", "Another structure of this formula, one from the Materials Project in space group Fm-3m, lies 28 meV per atom above the crystal.", "No moments survive from a start with parallel spins.", "The band gap is direct, at Γ. The valence bands are as high at the zone-boundary point k = (0, 0, 1), to within 0.01 eV. Here k is in the reciprocal axes of the conventional cell.", "At its size, the gap in r²SCAN is typically 20 to 40% too narrow, by our tests, and can be under half the real one."]}, "run_times": {"relaxation_and_ground_state": ["The learned potential PET-MAD, first guess at the structure, which DFT may not use (10 atoms): 17 s on 4 vCPUs (Intel Xeon).", "r²SCAN single point, 3 runs (10 atoms): from 6 s (5×5×5 k-mesh) to 12 s (300 k-points) on 4 vCPUs (AMD EPYC), summing to 27 s.", "r²SCAN relaxation (10 atoms, 5×5×5 k-mesh, 5 steps): 15 s on 4 vCPUs (AMD EPYC).", "r²SCAN single point with band energies (10 atoms, 6×6×6 k-mesh, bands at 149 k-points): 10 s on 16 vCPUs (AMD EPYC).", "r²SCAN single point with band energies (10 atoms, 6×6×6 k-mesh, bands at 16 k-points): 9 s on 4 vCPUs (AMD EPYC).", "r²SCAN+SOC single point with band energies (10 atoms, 5×5×5 k-mesh, bands at 10 k-points): 10 s on 16 vCPUs (AMD EPYC).", "Together these used 9.9 vCPU-minutes."]}}